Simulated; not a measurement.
{"formula": "Tl2HgNpI6", "space_group": "R3", "property": "effective masses", "method": {"name": "r²SCAN+rVV10 without spin–orbit coupling or phonons, as the bare bands' conductivity masses, averaged over each edge's carriers at 300 K", "program": "The DFT code and BoltzTraP2 26.3.1", "known_error": "We have no test on magnets or on bands as narrow as its electrons', whose masses depend strongly on the functional, and whose real carriers often hop as small polarons."}, "notes": ["A carrier's mass is the harmonic mean over directions.", "The distance to the next band is the least at one k-point, among the states within 0.1 eV of the edge.", "A density-of-states mass is that of one band with both spins which would hold as many carriers.", "The moments are held in their order, which a real crystal may have lost at 300 K. Another order, even of nearly the same energy, can halve or double a heavy mass.", "In reality an actinide's 5f bands are much changed by spin–orbit coupling and by correlation, which are left out, so the figures for any edge that is made of them are only a rough guide.", "Coordinates of k are in the reciprocal axes of the conventional cell.", "The remaining notes are on the crystal's structure and ground state.", "A partly filled 5f shell has several states in r²SCAN, and a calculation can end in one that is up to 0.1 eV per atom above the lowest, with another gap and another ranking of the magnetic orders.", "The ground state's moments on neptunium are the spins alone, without the orbital moments that spin–orbit coupling brings. The real moments on neptunium, and their order, may be quite different, or they may vanish.", "r²SCAN puts the filled 5f levels of neptunium too high and the empty ones too low, so the real gap may be much wider than r²SCAN's, as it was by 1.5 to 2 eV in our tests of three dioxides.", "r²SCAN+rVV10 can choose the wrong magnetic order, or give one to a crystal that really has none."], "caution": "Some of these results are doubtful; see the notes after them.", "structure": {"cell": {"a": 8.145, "c": 24.327}, "sites": [["Tl", "3a", 0, 0, 0], ["Tl", "3a", 0, 0, 0.4746], ["Hg", "3a", 0, 0, 0.143], ["Np", "3a", 0, 0, 0.6448], ["I", "9b", 0.0356, 0.7164, 0.5736], ["I", "9b", 0.0665, 0.3468, 0.3833]], "relaxed_in": "r²SCAN+rVV10", "starting_structure": "a calculated one from the Alexandria database"}, "values": {"electron_mass_mₑ": 15, "electron_masses_by_direction_mₑ": {"in the ab plane": 13, "along c": 25}, "electron_density_of_states_mass_mₑ": 11, "effective_density_of_conduction_states_at_300_K_per_cm3": 8.9e+20, "conduction_bottom_at": "zone-boundary point k = (0, 0.5, 1)", "distance_to_the_next_conduction_band_of_its_spin_eV": 0.01, "distance_to_the_conduction_bottom_of_the_other_spin_eV": 0.78, "hole_mass_mₑ": 1.7, "hole_masses_by_direction_mₑ": {"in the ab plane": 1.6, "along c": 1.7}, "hole_density_of_states_mass_mₑ": 0.88, "effective_density_of_valence_states_at_300_K_per_cm3": 2.1e+19, "valence_top_at": "Γ", "distance_to_the_next_valence_band_of_its_spin_eV": 0.14, "distance_to_the_valence_top_of_the_other_spin_eV": 0.12}, "ground_state": {"method": "r²SCAN+rVV10", "program": "dft", "energy_above_hull_meV_per_atom": 123, "magnetic_order": "ferromagnetic", "kind_of_order_is_decided_in_this_method": false}, "notes_on_the_results": {"notes": ["The gap of these bands, 0.87 eV, is well under HSE06's, 1.51, so their edges may be other states than the real ones, or have other shapes.", "The remaining notes are on the crystal's structure and ground state.", "The crystal's relaxation moved far from the starting structure.", "The magnetic order is undecided, since the lowest states are too close to rank with confidence. The spins lie 8.1 Å or more apart and hardly couple, so they would be paramagnetic at all but the lowest temperatures.", "The gap depends on the order: in r²SCAN+rVV10 and on the same k-points, another state, with opposed spins and no net moment, has a gap that is 0.08 eV wider."]}, "run_times": {"this_property": ["r²SCAN+rVV10 single point with band energies, 5 runs (10 atoms, 128 k-points, spin-polarised): from 5.0 min to 13 min (both of those: bands at 320 k-points) on 16 vCPUs, summing to 45 min.", "BoltzTraP2, band interpolation and Boltzmann transport (10 atoms, 8 bands, 199 irreducible k-points): 3 s on 4 vCPUs (AMD EPYC).", "Together these used 12 vCPU-hours."]}}